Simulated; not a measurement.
{"property": "XPS core-level shifts at a defect", "host": "germanium", "formula": "Ge", "space_group": "Fd-3m", "defect": "N on a site of Ge next to a vacancy of Ge", "symbol": "N_Ge–v_Ge(-3)", "charge": -3, "series": ["Core-level shifts of N in germanium", "Core-level shifts of the host's atoms around a guest on a site of Ge next to a vacancy of Ge in germanium"], "method": "Every value is calculated by DFT, and not measured, in the plane-wave PAW program VASP 6.6.1. The cell has 216 sites, on the measured lattice (at 298 K, doi:10.1107/S0021889875010965), with one mean-value k-point, a cutoff of 410 eV, a finer grid for the density than usual and the PAW files Ge_GW and N. The Ge that gets a hole has Ge_d_GW instead, whose d shell is in the valence, both with the hole and without, but not in the relaxation or the table of atoms. The start is the lowest state of this charge in an earlier search of many sites, shapes and spins, in r²SCAN and HSE06. Its relaxation is in the meta-GGA r²SCAN, as a closed shell. That state's bonds, charges and core levels are used to choose at most three atoms, within 5.5 Å of the defect. On that structure, r²SCAN, the screened hybrid HSE06 and the GGA PBEsol give each one's binding energy as the difference of two total energies (ΔSCF), without and with a whole core hole. Its electron leaves the cell, the valence electrons relax, and the atoms and the other core electrons are held. The hole has no spin, and there is no spin–orbit coupling. Such an energy holds a constant of the PAW file, so only its shift is given, from a reference in the same supercell. Our own code aligns each cell with the perfect one by its far atoms' core levels, and takes out the potential of a charged defect's images, as Kumagai and Oba's point charges (Phys. Rev. B 89, 195205) in the crystal's calculated static permittivity. Bader charges are from critic2, with the smooth valence density summed in the whole density's basins, so they can differ from all-electron ones. The warm-ups start from neutral atoms' density, which in a charged cell draws a harmless warning from VASP's mixer (BRMIX).", "definitions": "A positive shift is to a higher binding energy. It's that between two peaks of one sample, with one Fermi level, in the limit of few defects. A defect that moves the Fermi level also moves all the peaks together, which isn't counted. A charged defect's own potential is counted, with no screening by free carriers or by a nearby defect of the other sign. The initial-state part is from the Kohn–Sham core level in the ground state, and the screening part is the rest, which is negative where the electrons screen the hole better than at the reference. The final state is the one that an SCF with a closed shell reached, and there are no satellites, widths or intensities. Few atoms lie beside a dilute defect, so a shift doesn't show that its peak could be seen. A small v is a vacancy.", "lab_check": "This method missed its lab check, whose mark was a mean miss of 25%. On 36 shifts of a host's atom with one or two known bonds changed, r²SCAN's mean miss was 0.63 eV, or 56% of the measured shifts' mean size (59% in HSE06 and 52% in PBEsol). Of the 34 that were measured at 0.3 eV or more, it gave 33 the right sign and 1 almost no shift, but it gave the smaller shift of Si–H in silicon the wrong sign. All are lines of O, C, Si, Ge or As, so no metal's line was checked, and none was measured at a lone defect in a bulk crystal. They are of the same bond at a surface, at an interface or in a film, where its strain, screening and charge differ. Our shift was too large in 13 of the 14 where our defect was charged (mostly O–H), and too small in 15 of the 22 where it was neutral. On 6 shifts between two forms of a guest, mostly in heavily doped or implanted samples, r²SCAN's mean miss was 2.55 eV (89%), with every sign right. Most of that miss is from two shifts in SiO₂ between forms of opposite charge, which it made about 2.5 times too large.", "known_error": "In our tests in r²SCAN, a cell about twice as large moved 35 shifts at 16 charged defects by a mean 0.02 eV (1.5% of their mean size) and at most 0.08, and 12 shifts at 6 neutral ones by a mean 0.04 eV (6%) and at most 0.15, at a deep defect in silicon. A cutoff of 600 eV with harder PAW files for the light elements moved 20 shifts by a mean 0.01 eV (0.7%). Like atoms' core levels in the perfect cells differ by up to 0.04 eV, and mostly by under 0.01, so a shift of under 0.1 eV means little. Searching 61 defects again, with three times the random moves, found a lower state at 7 of their 183 stable charges (4%).", "notes": ["With one k-point, atoms that should be alike beside a deep defect in silicon can differ in their places and shifts, and the most shifted of them is the one given. This host's narrow gap probably gives it the same error."], "lines": [{"line": "N 1s", "atom": "N1", "which": "the defect's own N", "neighbours_in_r²SCAN": "3 Ge at 1.95 to 1.96 Å", "Bader_charge_in_r²SCAN_e": -1.38, "against": "the line of N_Ge(-1) in the same crystal", "note": "With the hole the lowest empty level lies only 0.17 eV in r²SCAN and 0.03 eV in PBEsol above the highest filled one, at this k-point. So some charge may have fallen towards that hole, or another final state may lie close by, and this shift is less sure.", "shift_eV": {"r²SCAN": 0.0, "HSE06": -0.01, "PBEsol": -0.06}, "agreement_between_methods": "The three methods agree that it's within 0.1 eV of zero. They span 0.06 eV.", "parts_in_r²SCAN_eV": {"initial_state": -0.08, "screening": 0.08}, "alignment_and_images_included_in_r²SCAN_eV": -0.32, "reference_sites_in_r²SCAN": [{"neighbours": "3 Ge at 1.94 to 1.95 Å", "Bader_charge_e": -1.38}]}, {"line": "Ge 2p", "atom": "Ge3", "which": "the Ge whose bonds the defect changes most, or one of several such, which is on or near a site of its own, 2.0 Å from the nearest part of the defect", "neighbours_in_r²SCAN": "1 N at 1.95 Å and 3 Ge at 2.47 to 2.53 Å", "Bader_charge_in_r²SCAN_e": 0.49, "against": "the line of Ge in the perfect crystal", "note": "With the hole the lowest empty level lies only 0.16 eV in r²SCAN and 0.05 eV in PBEsol above the highest filled one, at this k-point. So some charge may have fallen towards that hole, or another final state may lie close by, and this shift is less sure.", "shift_eV": {"r²SCAN": 0.0, "HSE06": 0.03, "PBEsol": -0.05}, "agreement_between_methods": "The three methods agree that it's within 0.1 eV of zero. They span 0.08 eV.", "parts_in_r²SCAN_eV": {"initial_state": -0.13, "screening": 0.13}, "alignment_and_images_included_in_r²SCAN_eV": -0.48, "reference_sites_in_r²SCAN": [{"neighbours": "4 Ge at 2.45 Å", "Bader_charge_e": 0.0}]}, {"line": "Ge 2p", "atom": "Ge7", "which": "of the Ge at and around the defect, the one with the largest initial-state shift, which is on or near a site of its own, 2.0 Å from the nearest part of the defect", "neighbours_in_r²SCAN": "5 Ge at 2.49 to 3.21 Å", "Bader_charge_in_r²SCAN_e": 0.07, "against": "the line of Ge in the perfect crystal", "shift_eV": {"r²SCAN": -1.27, "HSE06": -1.27, "PBEsol": -1.13}, "agreement_between_methods": "The three methods agree on the sign. They span 0.14 eV, or 11% of their mean size.", "parts_in_r²SCAN_eV": {"initial_state": -1.26, "screening": -0.01}, "alignment_and_images_included_in_r²SCAN_eV": -0.48, "reference_sites_in_r²SCAN": [{"neighbours": "4 Ge at 2.45 Å", "Bader_charge_e": 0.0}]}], "structure_in_r²SCAN": {"shape": "One N lies 0.52 Å from a 4-fold site of Ge, with 3 Ge at 1.95 to 1.96 Å. A 4-fold site of Ge is empty, 2.97 Å from the N.", "largest_force_eV_per_Å": 0.03, "triplet_above_the_closed_shell_at_this_structure_and_k_point_eV": 0.4, "references": {"N_Ge(-1)": "One N lies 0.86 Å from a 4-fold site of Ge, with 3 Ge at 1.94 to 1.95 Å."}, "primitive_cell_Å": ["0.0000 2.8289 -2.8289", "-2.8285 -2.8288 0.0000", "0.0000 2.8289 2.8289"], "supercell_matrix": [[3, 6, 3], [3, 0, 3], [3, 0, -3]], "nearest_image_Å": 17}, "run_times": ["r²SCAN relaxation in VASP, with core levels and a triplet's single point, 2 runs (215 to 216 atoms): 1,848 to 1,896 s each on 16 vCPUs (AMD EPYC).", "r²SCAN relaxation of the perfect cell in VASP, with core levels (216 atoms): 403 s on 16 vCPUs (AMD EPYC).", "r²SCAN single point in VASP, and its Bader charges in critic2, 3 runs (215 to 216 atoms): 897 to 970 s each on 16 vCPUs (AMD EPYC).", "r²SCAN single points without a core hole and with each, in VASP, from a semilocal warm-up, 5 runs (215 to 216 atoms): 1,184 to 3,117 s each on 16 vCPUs (AMD EPYC, Intel Xeon).", "HSE06 single point without a core hole, in VASP, from a semilocal warm-up, 6 runs (215 to 216 atoms): 1,335 to 2,746 s each on 16 vCPUs (AMD EPYC, Intel Xeon).", "HSE06 single point with a core hole, in VASP, from a semilocal warm-up, 5 runs (215 to 216 atoms): 1,565 to 2,943 s each on 16 vCPUs (AMD EPYC, Intel Xeon).", "PBEsol single points without a core hole and with each, in VASP, from a semilocal warm-up, 5 runs (215 to 216 atoms): 379 to 732 s each on 16 vCPUs (AMD EPYC).", "PBEsol single point without a core hole, in VASP, from a semilocal warm-up (216 atoms): 180 s on 16 vCPUs (AMD EPYC)."]}